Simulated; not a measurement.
{"material": "amorphous Fe₆₂B₁₆Co₁₂Si₁₀", "nominal_atomic_percent": {"B": 16.0, "Co": 12.0, "Fe": 62.0, "Si": 10.0}, "how_its_cells_were_made": "The learned potential PET-OMat-S 1.0 cooled 4 melts of about 100 atoms (starting temperature 2700 to 2800 K) at 73 to 77 K/ps, with its pressure corrected to DFT's, to 45% of their starting temperature, and then to 300 K in a few ps. VASP, in r²SCAN at one k-point, with collinear spin from a ferromagnetic start, then relaxed each glass's atoms and volume at 0 K. So fast a quench leaves more disorder than a real glass has, and the composition may really crystallise or unmix.", "cell": "Number 4 of 4. One cell's values scatter about the glass's.", "atoms_in_the_cell": {"B": 16, "Co": 12, "Fe": 62, "Si": 10}, "structure": {"method": "A learned potential's quench, relaxed in r²SCAN by VASP.", "cubic_cell_side_angstrom": 10.211, "positions_angstrom": {"B": [[5.24, 9.71, 9.17], [9.22, 9.71, 8.34], [2.45, 4.79, 4.74], [0.67, 7.37, 5.31], [1.04, 0.89, 5.52], [2.44, 0.31, 6.34], [8.11, 6.26, 0.86], [5.01, 6.42, 9.77], [6.26, 6.09, 4.75], [6.33, 1.02, 9.32], [7.64, 2.44, 1.97], [2.53, 8.04, 9.16], [4.77, 8.52, 1.84], [10.13, 8.43, 7.74], [0.13, 4.16, 2.09], [7.08, 4.17, 9.31]], "Co": [[4.52, 6.43, 1.72], [3.76, 1.88, 1.37], [9.6, 0.75, 9.77], [8.13, 1.06, 7.6], [10.13, 2.61, 8.08], [7.85, 1.29, 3.61], [0.34, 7.64, 3.31], [9.02, 3.35, 3.5], [4.25, 4.06, 2.02], [4.25, 8.2, 10.09], [1.68, 4.38, 8.66], [0.19, 1.08, 3.82]], "Fe": [[8.26, 4.15, 1.08], [6.15, 5.17, 0.7], [1.97, 3.64, 1.15], [1.51, 3.25, 3.51], [7.97, 8.54, 7.19], [5.84, 4.33, 5.91], [0.38, 5.33, 4.67], [7.4, 9.52, 9.37], [1.84, 5.63, 2.63], [6.53, 7.89, 0.72], [3.95, 10.01, 2.97], [5.53, 5.09, 8.25], [3.45, 6.39, 8.3], [6.54, 3.98, 3.25], [4.36, 5.33, 3.99], [0.26, 9.84, 1.54], [9.1, 5.68, 2.82], [8.7, 8.0, 1.83], [8.15, 4.83, 5.13], [5.44, 0.4, 4.77], [7.84, 0.33, 1.33], [8.06, 2.39, 9.65], [2.78, 9.78, 0.68], [4.21, 1.67, 6.51], [2.58, 6.97, 4.58], [0.71, 0.49, 7.47], [9.91, 9.26, 5.75], [5.44, 0.07, 0.92], [6.84, 6.4, 2.78], [5.9, 2.68, 8.09], [1.87, 5.81, 6.53], [5.89, 0.13, 7.28], [1.62, 1.54, 10.06], [0.94, 6.75, 8.75], [2.69, 6.06, 0.33], [3.28, 9.84, 8.19], [7.27, 6.53, 9.05], [1.73, 9.35, 4.29], [7.07, 6.33, 6.69], [1.65, 3.03, 5.94], [5.67, 1.69, 2.75], [3.86, 9.1, 5.76], [2.78, 7.96, 2.42], [4.55, 6.57, 6.15], [3.81, 3.94, 9.68], [9.05, 5.01, 8.85], [9.59, 6.7, 6.83], [6.0, 2.71, 0.55], [9.45, 2.31, 5.68], [6.62, 9.21, 3.01], [9.15, 7.9, 9.64], [4.96, 7.69, 3.81], [1.0, 9.29, 9.31], [3.66, 4.11, 6.94], [0.07, 5.7, 0.66], [2.89, 1.31, 4.47], [6.83, 2.25, 5.57], [4.27, 1.44, 9.32], [5.54, 7.9, 8.03], [1.84, 8.29, 6.9], [9.81, 2.03, 1.7], [8.3, 7.41, 4.61]], "Si": [[1.0, 7.76, 0.9], [1.87, 1.13, 2.32], [10.15, 4.46, 6.8], [7.75, 0.06, 5.51], [4.44, 3.01, 4.49], [0.03, 3.43, 10.13], [6.15, 8.39, 5.69], [2.44, 2.19, 8.01], [9.06, 9.53, 3.49], [7.89, 3.57, 7.31]]}}, "density": {"method": "The volume that VASP's r²SCAN gave after the learned potential's quench.", "known_error": "Against 31 measured amorphous metals it was 3% high on average, and its root-mean-square error in a change was 9%.", "g_per_cm3": 7.21}}